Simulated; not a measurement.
{"formula": "La2PtSi2", "space_group": "C2/m", "property": "band gap", "method": {"name": "HSE06, without phonons or spin–orbit coupling", "program": "dft", "known_error": "In our tests HSE06 closed several narrow gaps, of up to 0.3 eV, and an optical one of 0.75 eV. A zero can also be false where the real crystal has a lower symmetry."}, "caution": "The crystal's structure or ground state is in some doubt; see the notes after the results.", "structure": {"cell": {"a": 11.386, "b": 4.357, "c": 10.579, "beta": 117.52}, "sites": [["La", "4i", 0.0041, 0, 0.337], ["La", "4i", 0.1923, 0, 0.1053], ["Pt", "4i", 0.2824, 0, 0.6634], ["Si", "4i", 0.3164, 0, 0.4403], ["Si", "4i", 0.4973, 0, 0.1153]], "relaxed_in": "r²SCAN", "starting_structure": "a calculated one from the Alexandria database"}, "values": {"band_gap_eV": 0.0}, "ground_state": {"method": "r²SCAN", "program": "dft", "energy_above_hull_meV_per_atom": 70, "band_gap_eV": 0.0, "band_gap_with_spin_orbit_eV": 0.0, "magnetic_order": "ferromagnetic", "kind_of_order_is_decided_in_this_method": false}, "notes_on_the_results": {"notes": ["Neither spin has a gap at the Fermi level in HSE06.", "The remaining notes are on the crystal's structure and ground state.", "Another structure of this formula, one from Alexandria in space group C2/m too but with its atoms arranged differently, lies 54 meV per atom below the crystal.", "The magnetic order is undecided, since the lowest states are too close to rank with confidence. DFT often gives a metal weak moments that the real one lacks, so this one's may not be real."]}, "run_times": {"this_property": ["HSE06 single point with band energies (10 atoms, 81 k-points, bands at 16 k-points, spin-polarised): 81 s on 16 vCPUs (AMD EPYC)."]}}